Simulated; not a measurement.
{"formula": "KCrO2", "space_group": "P6_3/mmc", "property": "magnetic ordering temperature, exchange couplings and magnons", "method": {"name": "r²SCAN+U (U = 1 eV on Cr) fit to collinear orders' energies, with a classical Monte Carlo", "program": "The DFT code and UppASD 6.0.2", "known_error": "On oxides and fluorides with a U it was mostly too low, and came within a quarter of the measured ordering temperature for 7 of 9 in our first test but only 1 of 11 in a second, where it gave 0.1 to 2 times the measured one, and it was far too high for a ferromagnetic iodide."}, "notes": ["These values belong to the calculated collinear order, which may well not be the real one, and another order would have others.", "The couplings are from the energies of collinear orders, with the relaxed crystal held. 13 runs were made, in cells of up to 32 atoms. The k-meshes have 24 to 128 points.", "The model leaves out anisotropy, which can hold a collinear order against a small gain.", "The Curie–Weiss temperature is much rougher than an ordering temperature, and can have the wrong sign where couplings compete.", "A coupling's neighbours are the number of such pairs that an atom of its first site has, on average.", "With the same couplings, quantum spins S would have mean-field and Curie–Weiss temperatures (S + 1)/S times as large as these classical ones.", "With a U the couplings and magnons may still be too strong. Classical spins order too low, which can hide that in the temperature.", "The remaining notes are on the crystal's structure and ground state.", "In our tests on oxides, the gap in r²SCAN with a U missed measured ones by 0.5 eV on average, and was about as often too wide as too narrow.", "r²SCAN+U can choose the wrong magnetic order, or give one to a crystal that really has none."], "caution": "Some of these results are doubtful; see the notes after them.", "values": {"neel_temperature_K": null, "mean_field_temperature_K": null, "curie_weiss_temperature_K": -21, "model_keeps_the_order": false, "magnon_bandwidth_meV": null, "mean_spins_with_what_they_induce_μB": {"Cr": 3.0}, "chief_couplings": [{"pair": "Cr–Cr", "distance_Å": 3.05, "neighbours": 6, "spins": "67% opposed", "J_meV": -0.51}, {"pair": "Cr–Cr", "distance_Å": 5.28, "neighbours": 6, "spins": "33% opposed", "J_meV": 0.04}, {"pair": "Cr–Cr", "distance_Å": 5.96, "neighbours": 2, "spins": "opposed", "J_meV": -0.06}, {"pair": "Cr–Cr", "distance_Å": 6.1, "neighbours": 6, "spins": "67% opposed", "J_meV": -0.4}, {"pair": "Cr–Cr", "distance_Å": 6.69, "neighbours": 12, "spins": "33% opposed", "J_meV": -0.01}]}, "measured": ["Measured on KCrO2 (R-3m): Curie-Weiss temperature -220 K (from the magnetic susceptibility).", "Measured on KCrO2 (R-3m): Curie-Weiss temperature -160 K."], "structure": {"cell": {"a": 3.048, "c": 11.91}, "sites": [["K", "2c", "1/3", "2/3", 0.25], ["Cr", "2a", 0, 0, 0], ["O", "4f", "1/3", "2/3", 0.5858]], "relaxed_in": "r²SCAN+U (U = 1 eV on Cr)", "starting_structure": "a calculated one from the Materials Project"}, "ground_state": {"method": "r²SCAN+U", "program": "dft", "energy_above_hull_meV_per_atom": 0, "magnetic_order": "antiferromagnetic"}, "notes_on_the_results": {"notes": ["They are fitted to E = −Σ J e·e over pairs of unit vectors, so a positive J favours parallel spins. There are 5 couplings, out to 6.7 Å, which take in those of longer bonds. The fit misses the energies by 0.01 meV per spin, where those energies span 3.7 meV per spin.", "All of one atom's couplings add up to: Cr +1.97 meV. In such a sum each counts as positive where it favours this order. In the model, parallel spins lie 3.7 meV per spin above this order, with the structure held.", "Cooled in UppASD, the model ends in a spiral or canted state, 0.52 meV per spin below this order. That gain is 34.7% of the cooled state's energy. In that state the Cr–Cr pairs at 3.05 Å that are parallel in this order have a mean cosine of −0.50, and the Cr–Cr pairs at 6.10 Å that are parallel in this order have a mean cosine of −0.50.", "In a classical Monte Carlo (UppASD) the cooled state orders at 6.6 K, against 12 K in mean field. Since that state isn't the collinear order that was calculated, neither of its temperatures is given as a value. In one direction its order has next to no stiffness, since its layers or chains are hardly coupled or since couplings cancel, and a lone layer or chain of such spins never quite orders. So the Monte Carlo's figure is only an estimate: the temperature at which the order spreads across the finite sample that was simulated, or across one of its layers. Whether and where the real crystal orders would depend on its anisotropy and on quantum fluctuations, which are left out.", "The remaining notes are on the crystal's structure and ground state.", "The lowest calculated mixture of competing phases rests on the fitted energy of Cr, with which that metal's compounds are usually off by 0.1 eV for each of its atoms, and seldom by over 0.3. Alloys and other metal-rich compounds of Cr are left out in r²SCAN+U, and one of them might lower the mixture."]}, "run_times": {"this_property": ["r²SCAN+U single point, 13 runs (spin-polarised): from 7 s (8 atoms, 128 k-points) to 40 s (32 atoms, 28 k-points) on 4 vCPUs (AMD EPYC), summing to 4.3 min.", "UppASD, classical Heisenberg Monte Carlo temperature scan with the model's ground state (8 spins and 128 couplings per cell, supercells of some thousands of spins): 75 s on 16 vCPUs (AMD EPYC).", "Together these used 37 vCPU-minutes."]}}